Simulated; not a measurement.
{"formula": "La4MnOSe6", "space_group": "P6_3mc", "property": "lattice thermal conductivity", "of": {"temperature_K": 300}, "method": {"name": "the phonons' Boltzmann equation with three-phonon, four-phonon and isotope scattering but none by spins, and wave-like tunnelling between branches, on forces from r²SCAN", "program": "The DFT code, phono3py 4.13 and FourPhonon 1.3, with our own scripts for the force constants", "known_error": "In our test of r²SCAN near 300 K on 7 crystals with such strongly damped phonons, it was typically a factor of 1.4 from the measured value, and mostly too low. None of those was a metal or a magnet, or held hydrogen."}, "notes": ["The conductivity is a mean over directions, for the perfect lattice as it is at 0 K, whether or not that survives to this temperature.", "The force constants were fitted to the forces in 58 randomly displaced supercells, with Born charges found by perturbation theory with PBEsol+U, on the crystal as relaxed in that, with a U of 3.9 eV on Mn.", "The forces are those of the antiferromagnetic state that was calculated, at 0 K. Heat that the spins carry is left out, and so is their scattering of phonons. That scattering would lower the lattice's part, above all where the spins are disordered. In our test at 300 K, MnF₂, MnO and MnTe, and NiO and Fe₂O₃ with a U, came out at 0.7 to 1.4 times their measured conductivities, but Cr₂O₃ at 3.4 times.", "The strongest bonds set the cubic forces' share, which says little of a loosely held atom.", "The carriers' medians are weighted by the heat that each mode carries, and that of the free path needn't be the product of the other two. These medians follow whichever modes still carry the heat, so more scattering can raise them.", "Branches are counted from the lowest at each wavevector.", "The phonons' mesh has 225 wavevectors, and a listed mode's share of the heat is that of all its equivalent wavevectors together. The modes nearest Γ also stand for the longer waves that the mesh misses, so their shares, and those of the lowest frequencies, depend on the mesh. The four-phonon rates are sampled at random, so the lifetime and share of a mode that is scattered mostly that way can be far off.", "Tunnelling between branches is in the conductivity, and is left out of the shares of the heat and of the medians.", "The grains' walls are taken to scatter every phonon. The values by axis within one grain have the bulk crystal's tunnelling.", "An element's sites are numbered in the order in which the structure lists them.", "The heat capacity and the diffusivity too are the vibrations' alone.", "Wavevectors q are in the reciprocal axes of the conventional cell.", "The remaining notes are on the crystal's structure and ground state.", "r²SCAN can choose the wrong magnetic order, or give one to a crystal that really has none."], "caution": "Some of these results are doubtful; see the notes after them.", "structure": {"cell": {"a": 9.814, "c": 7.114}, "sites": [["La", "2b", "1/3", "2/3", 0], ["La", "6c", 0.1999, 0.8001, 0.4524], ["Mn", "2a", 0, 0, 0.2789], ["O", "2b", "1/3", "2/3", 0.3362], ["Se", "6c", 0.1247, 0.8753, 0.0552], ["Se", "6c", 0.47, 0.53, 0.7373]], "relaxed_in": "r²SCAN", "starting_structure": "a measured one from the Crystallography Open Database"}, "values": {"conductivity_W_per_m_K": 0.57, "conductivity_by_axis_W_per_m_K": {"a": 0.53, "b": 0.53, "c": 0.63}, "isotopically_pure_conductivity_W_per_m_K": 0.57, "conductivity_in_100_nm_grains_W_per_m_K": 0.52, "conductivity_by_axis_within_one_100_nm_grain_W_per_m_K": {"a": 0.49, "b": 0.49, "c": 0.58}, "frequency_below_which_heat_is_carried_in_100_nm_grains_cm-1": {"50%": 38, "90%": 146}, "percent_of_heat_by_the_lowest_three_branches_in_100_nm_grains": 41, "lattice_thermal_diffusivity_mm2_per_s": 0.35, "isochoric_heat_capacity_MJ_per_m3_K": 1.6, "heat_carriers": {"median_free_path_nm": 6.4, "median_speed_km_per_s": 1.5, "median_lifetime_ps": 4.0, "percent_of_heat_capacity_that_carries_half_the_heat": 0.52}, "frequency_below_which_heat_is_carried_cm-1": {"50%": 38, "90%": 139}, "percent_of_heat_by_frequency_cm-1": {"0 to 20": 22, "20 to 40": 35, "40 to 60": 10, "60 to 80": 7, "80 to 100": 5, "100 to 120": 7, "120 to 140": 4, "140 to 160": 4, "160 to 180": 3, "over 180": 3}, "percent_of_heat_by_branch": {"1": 15, "2": 27, "3": 4, "4": 3, "5": 13, "6": 2, "7 to 72": 36}, "modes_that_carry_the_most_heat": [{"branch": 2, "at": "q = (1/5, 0, 1/9)", "equivalent_wavevectors": 12, "frequency_cm-1": 21, "speed_km_per_s": 2.1, "lifetime_ps": 15, "percent_of_heat": 12.2}, {"branch": 5, "at": "q = (1/5, 0, 1/9)", "equivalent_wavevectors": 12, "frequency_cm-1": 38, "speed_km_per_s": 3.1, "lifetime_ps": 4.3, "percent_of_heat": 7.5}, {"branch": 1, "at": "q = (1/5, 0, 0)", "equivalent_wavevectors": 6, "frequency_cm-1": 16, "speed_km_per_s": 1.7, "lifetime_ps": 21, "percent_of_heat": 6.8}, {"branch": 2, "at": "q = (1/5, 0, 0)", "equivalent_wavevectors": 6, "frequency_cm-1": 16, "speed_km_per_s": 2.0, "lifetime_ps": 14, "percent_of_heat": 6.4}, {"branch": 1, "at": "q = (1/5, 0, 1/9)", "equivalent_wavevectors": 12, "frequency_cm-1": 18, "speed_km_per_s": 1.5, "lifetime_ps": 9.1, "percent_of_heat": 3.6}, {"branch": 5, "at": "q = (0, 0, 2/9)", "equivalent_wavevectors": 2, "frequency_cm-1": 44, "speed_km_per_s": 4.0, "lifetime_ps": 8.9, "percent_of_heat": 3.3}, {"branch": 1, "at": "q = (0, 0, 1/9)", "equivalent_wavevectors": 2, "frequency_cm-1": 11, "speed_km_per_s": 2.0, "lifetime_ps": 23, "percent_of_heat": 2.4}, {"branch": 2, "at": "q = (0, 0, 1/9)", "equivalent_wavevectors": 2, "frequency_cm-1": 11, "speed_km_per_s": 2.0, "lifetime_ps": 23, "percent_of_heat": 2.4}], "heat_capacity_weighted_anharmonic_linewidth_percent_of_frequency": 4.1, "cubic_forces_at_classical_thermal_displacements_percent_of_harmonic": 17, "four_phonon_percent_of_heat_carrying_phonons_scattering": 17, "tunnelling_percent_of_conductivity": 43}, "ground_state": {"method": "r²SCAN", "program": "dft", "energy_above_hull_meV_per_atom": 5, "magnetic_order": "antiferromagnetic"}, "notes_on_the_results": {"notes": ["The conductivity would be 17% higher without four-phonon scattering, and unchanged in the relaxation-time approximation.", "Our own correction for the longest sound waves, which phono3py's mesh samples poorly, gives 9% of the conductivity.", "Tunnelling isn't calculated again for the mean values without four-phonon scattering, with one isotope of each element and in grains, but is held at 0.24 W/(m K).", "By the fitted force constants, the lowest optical mode at Γ is 30 cm⁻¹, moving the atoms mostly perpendicular to c, with 70% of its kinetic energy on La (66% on La1) and 30% on Se (29% on Se2); and the lowest mode of the waves that double the cell, at M, is 23 cm⁻¹, moving the atoms mostly perpendicular to c, with 63% of its kinetic energy on La (53% on La1) and 35% on Se (30% on Se2). Under 40 cm⁻¹ the fit can be off by tens of cm⁻¹, and can hide a weak instability.", "At 300 K its phonons are strongly damped. Heat then also shifts their frequencies, which is left out, and can change the value by a third or more.", "A separate calculation of its harmonic spectrum, by frozen waves, found no imaginary mode at its own wavevectors.", "The remaining notes are on the crystal's structure and ground state.", "Without a U, the gap in r²SCAN of a compound with moments on an open d shell can be several times too narrow."]}, "run_times": {"this_property": ["Drawing of randomly displaced supercells: 2 s on 4 vCPUs (AMD EPYC).", "r²SCAN single point, 62 runs (spin-polarised): from 41 s (96 atoms, 2 k-points) to 7.9 min (120 atoms, 12 k-points) on 16 vCPUs (AMD EPYC), summing to 1.8 h.", "PBEsol+U single point (24 atoms, 36 k-points, spin-polarised): 79 s on 4 vCPUs (AMD EPYC).", "PBEsol+U single point (24 atoms, 96 k-points, spin-polarised): 40 s on 16 vCPUs (AMD EPYC).", "PBEsol+U relaxation (24 atoms, 36 k-points, spin-polarised, 6 steps): 53 s on 16 vCPUs (AMD EPYC).", "PBEsol+U single point with band energies, 2 runs (24 atoms, 96 k-points, spin-polarised): 1.9 min (bands at 51 k-points) and 2.3 min (bands at 71 k-points) on 16 vCPUs (AMD EPYC).", "PBEsol+U DFPT permittivity and Born charges with their ground state (24 atoms, 36 k-points, 288-point k-mesh for the field's response in a reduced basis, spin-polarised): 7.7 min on 32 vCPUs (AMD EPYC).", "phono3py and FourPhonon, phonon Boltzmann transport with three-phonon scattering and randomly sampled four-phonon processes, after a fit of force constants to given forces (24 atoms, 225 three-phonon q-points): 2.6 min on 16 vCPUs (Intel Xeon).", "Together these used 35 vCPU-hours."]}}